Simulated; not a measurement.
{"material": "amorphous Al₀.₈Y₀.₂O₁.₅ on Ge", "family": "amorphous insulators on silicon, germanium and other cubic channels", "design": {"channel": "Ge", "host": "Al", "guest": "Y", "share": 0.2, "nitrogen": 0}, "what": "one periodic stack of amorphous Al₀.₈Y₀.₂O₁.₅ and Ge(001), with two interfaces", "formula": "Al48Y12Ge88O106", "method": "A stack is periodic, with two abrupt interfaces on Ge(001), and has no native oxide, interlayer, hydrogen or fixed charge. The insulator has just enough extra anions to take the electrons of the faces' cut bonds. The insulator was melted and quenched between the faces by the learned potential PET-MAD, with every mass set to 25 u, under restraints that keep the channel whole, its back bonds free of anions, the anions apart and the film unpolarised. Then r²SCAN relaxed it for up to about eight steps at one k-point, with the channel's inner planes held, and lined up the two sides by the potentials at their atoms. The insulator's edges are medians over 6 cells of the glass alone, which PET-MAD quenched and r²SCAN relaxed. They are from PBE0 with 1/ε∞ of exact exchange, in one snapshot of PET-MAD's zero-point and 300 K vibrations. The channel's edges are HSE06's at r²SCAN's lattice, with the valence edge raised as spin–orbit coupling raises r²SCAN's. The code is our DFT code, but for the channel's lattice and spin–orbit shift and the glass's ε∞, which are VASP's.", "check_against_measurements": {"summary": "This method failed its check, against internal photoemission from one group on 12 channels and photoemission from seven groups on silicon. Between channels, a change in the insulator's conduction edge over the channel's valence edge was 0.68 eV off (root mean square), where 0.5 was allowed and predicting no change gives 0.70. A change of insulator was 0.69 eV off for electrons, against 0.64, and 0.87 for holes, against 0.92. Without silica, both were about twice as far off as predicting no change. Against internal photoemission, the conduction edges of insulators other than silica lay 0.5 eV too low on silicon, on average, and 0.5 eV too high on germanium. Barriers for holes were 0.7 eV too high on average, and Al₂O₃'s and HfO₂'s on silicon 0.9 to 2.3 eV too high. Nine of the alloy channels weren't compared, SiGe among them. The channel's gap, which the barrier for electrons subtracts, is unchecked, as are the density, the permittivity and the bonds.", "properties": {}}, "caveats": ["The potential feels no long-range field, and it sets where the ions near the interface end up, and so the interface's dipole. Melting eight pairs again in r²SCAN moved their mean barriers by up to 0.7 eV, and the standard errors leave that out.", "A stack has a gap if r²SCAN gives it over 0.3 eV at its one k-point. The others are averaged in, and the mean is unsound if they are the majority.", "By our own rule, a cell is partly crystallised if its cations' strongest Bragg peak is over half a perfect crystal's. Glassy ones have 0.15 to 0.4 of it, and some lie between.", "The hybrid's gaps of these glasses can miss those of real films by about 2 eV either way. Silica's is 9.9 eV against a measured 8.9 (Afanas'ev and Stesmans, 2000)."], "against_photoemission": "This very pair wasn't compared. In the check's Al₂O₃ on Ge, the insulator's conduction edge over the channel's valence edge is 0.58 eV above one group's measured value, and the barrier for holes is 0.48 eV above what follows from that group's gap of the insulator. This design may miss by another amount.", "this_stack": {"electron_barrier_ev": 2.895, "hole_barrier_ev": 3.379, "r2scan_gap_at_one_k_point_ev": 0.922}, "mean_of_all_stacks": {"electron_barrier_ev": 3.203, "hole_barrier_ev": 3.071, "percent_with_a_gap": 60.0}, "partly_crystallised": false, "strongest_bragg_peak_of_the_cations": 0.213, "mean_atom_of_the_channel_faces": {"bonds_to_insulator_anions": 2.0, "bonds_to_insulator_cations": 0.062, "bonds_along_the_face": 0.0, "share_with_under_four_bonds": 0.0}, "largest_force_left_ev_angstrom": 0.041, "quench_ps": 13.8, "structure_from_learned_potential": {"lattice_angstrom": [[11.361, 0.0, 0.0], [0.0, 11.361, 0.0], [0.0, 0.0, 33.016]], "sites_fractional": [["Ge", 0.0157, 0.035, 0.4192], ["Ge", 0.229, 0.2253, 0.4204], ["Ge", 0.0049, 0.4769, 0.4304], ["Ge", 0.2755, 0.7685, 0.4358], ["Ge", 0.4825, 0.9804, 0.4304], ["Ge", 0.7686, 0.2896, 0.4352], ["Ge", 0.5147, 0.532, 0.4355], ["Ge", 0.7354, 0.7396, 0.4362], ["Ge", 0.1268, 0.3728, 0.3809], ["Ge", 0.3789, 0.1166, 0.3851], ["Ge", 0.1322, 0.8756, 0.3898], ["Ge", 0.3766, 0.6326, 0.3888], ["Ge", 0.6259, 0.3884, 0.3912], ["Ge", 0.8675, 0.1465, 0.385], ["Ge", 0.6311, 0.8771, 0.3893], ["Ge", 0.8799, 0.6266, 0.3933], ["Ge", 0.9975, 0.254, 0.3406], ["Ge", 0.2505, 0.9969, 0.3433], ["Ge", 0.0023, 0.7508, 0.3474], ["Ge", 0.2557, 0.5059, 0.3445], ["Ge", 0.5043, 0.2545, 0.3468], ["Ge", 0.751, 0.0044, 0.3455], ["Ge", 0.5041, 0.7531, 0.3451], ["Ge", 0.7537, 0.5055, 0.3462], ["Ge", 0.125, 0.125, 0.3011], ["Ge", 0.375, 0.375, 0.3011], ["Ge", 0.125, 0.625, 0.3011], ["Ge", 0.375, 0.875, 0.3011], ["Ge", 0.625, 0.125, 0.3011], ["Ge", 0.875, 0.375, 0.3011], ["Ge", 0.625, 0.625, 0.3011], ["Ge", 0.875, 0.875, 0.3011], ["Ge", 0.0, 0.0, 0.2581], ["Ge", 0.25, 0.25, 0.2581], ["Ge", 0.0, 0.5, 0.2581], ["Ge", 0.25, 0.75, 0.2581], ["Ge", 0.5, 0.0, 0.2581], ["Ge", 0.75, 0.25, 0.2581], ["Ge", 0.5, 0.5, 0.2581], ["Ge", 0.75, 0.75, 0.2581], ["Ge", 0.125, 0.375, 0.2151], ["Ge", 0.375, 0.125, 0.2151], ["Ge", 0.125, 0.875, 0.2151], ["Ge", 0.375, 0.625, 0.2151], ["Ge", 0.625, 0.375, 0.2151], ["Ge", 0.875, 0.125, 0.2151], ["Ge", 0.625, 0.875, 0.2151], ["Ge", 0.875, 0.625, 0.2151], ["Ge", 0.0, 0.25, 0.172], ["Ge", 0.25, 0.0, 0.172], ["Ge", 0.0, 0.75, 0.172], ["Ge", 0.25, 0.5, 0.172], ["Ge", 0.5, 0.25, 0.172], ["Ge", 0.75, 0.0, 0.172], ["Ge", 0.5, 0.75, 0.172], ["Ge", 0.75, 0.5, 0.172], ["Ge", 0.125, 0.125, 0.129], ["Ge", 0.375, 0.375, 0.129], ["Ge", 0.125, 0.625, 0.129], ["Ge", 0.375, 0.875, 0.129], ["Ge", 0.625, 0.125, 0.129], ["Ge", 0.875, 0.375, 0.129], ["Ge", 0.625, 0.625, 0.129], ["Ge", 0.875, 0.875, 0.129], ["Ge", 0.01, 0.9947, 0.0823], ["Ge", 0.255, 0.2477, 0.0885], ["Ge", 0.0014, 0.5001, 0.0849], ["Ge", 0.2511, 0.7509, 0.0813], ["Ge", 0.5082, 0.9934, 0.0846], ["Ge", 0.7599, 0.243, 0.0837], ["Ge", 0.4986, 0.5038, 0.0876], ["Ge", 0.7501, 0.7518, 0.0858], ["Ge", 0.1397, 0.3769, 0.0463], ["Ge", 0.3773, 0.121, 0.0463], ["Ge", 0.1295, 0.8696, 0.0317], ["Ge", 0.3921, 0.6327, 0.0405], ["Ge", 0.6324, 0.384, 0.0482], ["Ge", 0.8989, 0.128, 0.0375], ["Ge", 0.6392, 0.8777, 0.0386], ["Ge", 0.8761, 0.6298, 0.0435], ["Ge", 0.0482, 0.2509, 0.9963], ["Ge", 0.249, 0.033, 0.9948], ["Ge", 0.9786, 0.7411, 0.9901], ["Ge", 0.2824, 0.4823, 0.0032], ["Ge", 0.4954, 0.2671, 0.0092], ["Ge", 0.7963, 0.9767, 0.9963], ["Ge", 0.5306, 0.7408, 0.9932], ["Ge", 0.7286, 0.5248, 0.0036], ["O", 0.67, 0.9459, 0.6013], ["Al", 0.4595, 0.8752, 0.7448], ["Y", 0.9102, 0.5616, 0.7124], ["O", 0.8636, 0.1995, 0.6906], ["O", 0.7517, 0.2804, 0.9042], ["O", 0.0286, 0.3554, 0.9589], ["Al", 0.6157, 0.0295, 0.644], ["O", 0.6826, 0.001, 0.6906], ["O", 0.7938, 0.7937, 0.4826], ["O", 0.3019, 0.5928, 0.7094], ["O", 0.9234, 0.9302, 0.8188], ["O", 0.5347, 0.6078, 0.6359], ["O", 0.4253, 0.2937, 0.7464], ["Al", 0.1148, 0.5841, 0.6141], ["Al", 0.3431, 0.9347, 0.8282], ["Al", 0.1794, 0.024, 0.6969], ["Al", 0.4321, 0.6345, 0.6803], ["Al", 0.6432, 0.0305, 0.7436], ["O", 0.8772, 0.874, 0.6641], ["Al", 0.9235, 0.755, 0.6361], ["Al", 0.5459, 0.277, 0.6503], ["O", 0.5762, 0.0882, 0.8971], ["O", 0.6422, 0.3292, 0.6888], ["Al", 0.5998, 0.8343, 0.8132], ["O", 0.8696, 0.102, 0.6081], ["O", 0.8908, 0.3842, 0.453], ["Al", 0.7684, 0.042, 0.5742], ["Y", 0.7117, 0.7947, 0.7001], ["O", 0.5212, 0.234, 0.8285], ["Y", 0.8227, 0.3029, 0.6261], ["O", 0.3511, 0.661, 0.8899], ["O", 0.4189, 0.779, 0.5739], ["O", 0.4499, 0.5131, 0.484], ["O", 0.0042, 0.6332, 0.9532], ["Al", 0.6685, 0.1729, 0.9317], ["O", 0.207, 0.9188, 0.8035], ["Y", 0.7816, 0.7271, 0.5549], ["O", 0.6132, 0.6504, 0.4551], ["O", 0.8197, 0.3823, 0.8314], ["O", 0.9245, 0.4216, 0.6664], ["O", 0.616, 0.4316, 0.7748], ["Y", 0.909, 0.0133, 0.7036], ["O", 0.0547, 0.4505, 0.8225], ["Al", 0.6866, 0.5798, 0.6427], ["O", 0.7992, 0.3941, 0.7376], ["Al", 0.1107, 0.3512, 0.8603], ["Y", 0.1595, 0.1168, 0.7938], ["Al", 0.7711, 0.443, 0.7869], ["O", 0.0839, 0.954, 0.7322], ["O", 0.3396, 0.7255, 0.6468], ["O", 0.8632, 0.7461, 0.7317], ["O", 0.7992, 0.034, 0.7577], ["Y", 0.9195, 0.4225, 0.5262], ["Al", 0.1888, 0.5887, 0.7433], ["O", 0.0696, 0.1028, 0.6686], ["Al", 0.3643, 0.2255, 0.848], ["Al", 0.4241, 0.0368, 0.9116], ["Al", 0.5551, 0.0221, 0.5222], ["O", 0.1198, 0.7122, 0.7626], ["Al", 0.9186, 0.5138, 0.842], ["O", 0.0088, 0.2353, 0.8617], ["O", 0.6683, 0.1176, 0.5406], ["O", 0.6465, 0.9868, 0.8201], ["O", 0.2749, 0.3078, 0.4617], ["Y", 0.326, 0.0877, 0.61], ["O", 0.4436, 0.8503, 0.7989], ["O", 0.4176, 0.5551, 0.5644], ["O", 0.8808, 0.8592, 0.9728], ["O", 0.1519, 0.4629, 0.8947], ["Al", 0.7704, 0.4428, 0.9118], ["O", 0.62, 0.8728, 0.7548], ["Al", 0.6208, 0.1187, 0.8471], ["O", 0.0232, 0.6466, 0.6521], ["Al", 0.6315, 0.4619, 0.7193], ["O", 0.7804, 0.6915, 0.627], ["Al", 0.7522, 0.2573, 0.7196], ["Al", 0.8584, 0.2615, 0.863], ["O", 0.2525, 0.1185, 0.7304], ["O", 0.228, 0.285, 0.8317], ["O", 0.2625, 0.9693, 0.6568], ["O", 0.6865, 0.5385, 0.8837], ["O", 0.1501, 0.1441, 0.9756], ["Al", 0.0214, 0.1177, 0.6164], ["O", 0.433, 0.1771, 0.6666], ["O", 0.4785, 0.9453, 0.6371], ["O", 0.086, 0.4859, 0.4783], ["O", 0.7075, 0.5823, 0.6962], ["O", 0.8641, 0.9577, 0.5423], ["Al", 0.4125, 0.4348, 0.5291], ["O", 0.5864, 0.7699, 0.8661], ["O", 0.7782, 0.441, 0.9639], ["O", 0.3966, 0.8621, 0.452], ["Al", 0.5535, 0.4937, 0.5897], ["O", 0.9088, 0.9951, 0.4543], ["O", 0.1027, 0.0235, 0.5849], ["Y", 0.0587, 0.308, 0.6906], ["O", 0.7417, 0.0681, 0.9582], ["O", 0.3577, 0.0133, 0.9579], ["Y", 0.0963, 0.6653, 0.5232], ["Al", 0.8075, 0.019, 0.8105], ["Al", 0.5478, 0.2906, 0.779], ["O", 0.0765, 0.2602, 0.759], ["O", 0.3885, 0.4101, 0.8965], ["O", 0.2454, 0.7008, 0.4816], ["O", 0.3076, 0.8681, 0.7251], ["O", 0.339, 0.0891, 0.8233], ["O", 0.0704, 0.2941, 0.5282], ["Al", 0.3133, 0.3815, 0.6366], ["O", 0.7958, 0.3176, 0.5582], ["Al", 0.6678, 0.2753, 0.5329], ["O", 0.9058, 0.6115, 0.526], ["Al", 0.1192, 0.3976, 0.7778], ["Al", 0.4556, 0.7678, 0.8964], ["O", 0.4648, 0.3834, 0.6242], ["O", 0.9222, 0.4572, 0.8948], ["Y", 0.9075, 0.7526, 0.7967], ["O", 0.5913, 0.8704, 0.5326], ["Al", 0.9017, 0.9011, 0.4935], ["O", 0.8775, 0.6599, 0.8558], ["Al", 0.3347, 0.6616, 0.5976], ["O", 0.2548, 0.5193, 0.6242], ["O", 0.2601, 0.4654, 0.7702], ["O", 0.5446, 0.3667, 0.5466], ["Al", 0.3506, 0.4342, 0.7259], ["Al", 0.3967, 0.1591, 0.7191], ["O", 0.6333, 0.6117, 0.5554], ["O", 0.7124, 0.7289, 0.8086], ["Al", 0.4113, 0.3034, 0.9312], ["O", 0.4923, 0.7781, 0.7], ["O", 0.7754, 0.1469, 0.8401], ["O", 0.5309, 0.0579, 0.4723], ["O", 0.2662, 0.3573, 0.6871], ["O", 0.3683, 0.1819, 0.8999], ["O", 0.1867, 0.6864, 0.5797], ["O", 0.6897, 0.4487, 0.6158], ["Al", 0.3705, 0.8597, 0.6696], ["O", 0.1206, 0.1305, 0.4426], ["O", 0.3945, 0.9149, 0.8789], ["Al", 0.2941, 0.53, 0.9062], ["O", 0.8751, 0.5549, 0.7861], ["O", 0.3752, 0.3529, 0.9827], ["O", 0.6494, 0.1934, 0.7546], ["O", 0.6954, 0.2863, 0.4809], ["O", 0.0394, 0.8529, 0.5127], ["O", 0.6411, 0.1759, 0.6272], ["O", 0.9608, 0.7917, 0.5866], ["O", 0.6278, 0.6232, 0.98], ["O", 0.0592, 0.4827, 0.5764], ["O", 0.2669, 0.3966, 0.5366], ["Al", 0.5164, 0.8957, 0.584], ["Al", 0.0372, 0.4907, 0.9327], ["Al", 0.1324, 0.3386, 0.5766], ["O", 0.2526, 0.2688, 0.605], ["Y", 0.4949, 0.6967, 0.5197], ["Al", 0.7158, 0.6707, 0.8599], ["O", 0.4922, 0.7998, 0.947], ["O", 0.4867, 0.5015, 0.7083], ["O", 0.4479, 0.029, 0.562], ["O", 0.4819, 0.0358, 0.7363], ["Al", 0.1798, 0.8515, 0.7569], ["O", 0.5452, 0.2453, 0.9557], ["Al", 0.0147, 0.9158, 0.562], ["O", 0.2375, 0.54, 0.9575], ["O", 0.0738, 0.4829, 0.7331], ["O", 0.0283, 0.2717, 0.6131], ["Al", 0.1753, 0.3612, 0.4967]]}, "structure_after_r2scan": {"lattice_angstrom": [[11.361, 0.0, 0.0], [0.0, 11.361, 0.0], [0.0, 0.0, 33.016]], "sites_fractional": [["Ge", 0.0101, 0.0321, 0.4222], ["Ge", 0.2271, 0.2199, 0.421], ["Ge", 0.9965, 0.4669, 0.4289], ["Ge", 0.267, 0.7614, 0.4352], ["Ge", 0.4746, 0.971, 0.4303], ["Ge", 0.7609, 0.2795, 0.4336], ["Ge", 0.5065, 0.5247, 0.4343], ["Ge", 0.726, 0.7289, 0.4349], ["Ge", 0.1251, 0.3665, 0.3811], ["Ge", 0.3753, 0.111, 0.3855], ["Ge", 0.1252, 0.8738, 0.3911], ["Ge", 0.3705, 0.628, 0.3885], ["Ge", 0.6202, 0.3823, 0.391], ["Ge", 0.8652, 0.1383, 0.3851], ["Ge", 0.626, 0.8715, 0.3896], ["Ge", 0.876, 0.6213, 0.3931], ["Ge", 0.9939, 0.2498, 0.3407], ["Ge", 0.2457, 0.9934, 0.3434], ["Ge", 0.9993, 0.7485, 0.347], ["Ge", 0.2515, 0.5017, 0.3437], ["Ge", 0.4999, 0.2497, 0.346], ["Ge", 0.7472, 0.9995, 0.345], ["Ge", 0.4999, 0.7492, 0.3447], ["Ge", 0.7501, 0.5007, 0.3459], ["Ge", 0.125, 0.125, 0.3011], ["Ge", 0.375, 0.375, 0.3011], ["Ge", 0.125, 0.625, 0.3011], ["Ge", 0.375, 0.875, 0.3011], ["Ge", 0.625, 0.125, 0.3011], ["Ge", 0.875, 0.375, 0.3011], ["Ge", 0.625, 0.625, 0.3011], ["Ge", 0.875, 0.875, 0.3011], ["Ge", 0.0, 0.0, 0.2581], ["Ge", 0.25, 0.25, 0.2581], ["Ge", 0.0, 0.5, 0.2581], ["Ge", 0.25, 0.75, 0.2581], ["Ge", 0.5, 0.0, 0.2581], ["Ge", 0.75, 0.25, 0.2581], ["Ge", 0.5, 0.5, 0.2581], ["Ge", 0.75, 0.75, 0.2581], ["Ge", 0.125, 0.375, 0.2151], ["Ge", 0.375, 0.125, 0.2151], ["Ge", 0.125, 0.875, 0.2151], ["Ge", 0.375, 0.625, 0.2151], ["Ge", 0.625, 0.375, 0.2151], ["Ge", 0.875, 0.125, 0.2151], ["Ge", 0.625, 0.875, 0.2151], ["Ge", 0.875, 0.625, 0.2151], ["Ge", 0.0, 0.25, 0.172], ["Ge", 0.25, 0.0, 0.172], ["Ge", 0.0, 0.75, 0.172], ["Ge", 0.25, 0.5, 0.172], ["Ge", 0.5, 0.25, 0.172], ["Ge", 0.75, 0.0, 0.172], ["Ge", 0.5, 0.75, 0.172], ["Ge", 0.75, 0.5, 0.172], ["Ge", 0.125, 0.125, 0.129], ["Ge", 0.375, 0.375, 0.129], ["Ge", 0.125, 0.625, 0.129], ["Ge", 0.375, 0.875, 0.129], ["Ge", 0.625, 0.125, 0.129], ["Ge", 0.875, 0.375, 0.129], ["Ge", 0.625, 0.625, 0.129], ["Ge", 0.875, 0.875, 0.129], ["Ge", 0.0077, 0.9944, 0.0825], ["Ge", 0.254, 0.2489, 0.0888], ["Ge", 0.0009, 0.4995, 0.086], ["Ge", 0.2499, 0.7499, 0.082], ["Ge", 0.5067, 0.9939, 0.0853], ["Ge", 0.7577, 0.2425, 0.0843], ["Ge", 0.4985, 0.5023, 0.088], ["Ge", 0.7483, 0.7513, 0.0858], ["Ge", 0.1348, 0.3753, 0.0466], ["Ge", 0.3737, 0.1187, 0.0468], ["Ge", 0.1248, 0.8661, 0.0323], ["Ge", 0.3869, 0.6273, 0.0411], ["Ge", 0.6276, 0.3791, 0.0476], ["Ge", 0.8924, 0.1253, 0.0379], ["Ge", 0.6314, 0.8742, 0.0387], ["Ge", 0.8716, 0.6233, 0.0444], ["Ge", 0.0412, 0.248, 0.9982], ["Ge", 0.2423, 0.0299, 0.9971], ["Ge", 0.9706, 0.7363, 0.9916], ["Ge", 0.2766, 0.4785, 0.0035], ["Ge", 0.4868, 0.2642, 0.0093], ["Ge", 0.7879, 0.973, 0.9978], ["Ge", 0.5231, 0.7343, 0.9942], ["Ge", 0.7239, 0.5198, 0.0041], ["O", 0.6473, 0.9311, 0.6017], ["Al", 0.4355, 0.859, 0.7448], ["Y", 0.8847, 0.5444, 0.7112], ["O", 0.8394, 0.1833, 0.6904], ["O", 0.7344, 0.2697, 0.9047], ["O", 0.0148, 0.3521, 0.9612], ["Al", 0.591, 0.0146, 0.6439], ["O", 0.6588, 0.9843, 0.6903], ["O", 0.7811, 0.7866, 0.4811], ["O", 0.2733, 0.5763, 0.7081], ["O", 0.9003, 0.9148, 0.8189], ["O", 0.5085, 0.5911, 0.6357], ["O", 0.4005, 0.2772, 0.7465], ["Al", 0.0941, 0.5683, 0.613], ["Al", 0.321, 0.9186, 0.8288], ["Al", 0.1551, 0.0089, 0.6968], ["Al", 0.4044, 0.6186, 0.6797], ["Al", 0.6197, 0.014, 0.743], ["O", 0.854, 0.8555, 0.6635], ["Al", 0.9008, 0.7361, 0.6359], ["Al", 0.5236, 0.2618, 0.6498], ["O", 0.5595, 0.0754, 0.8974], ["O", 0.6162, 0.3138, 0.6897], ["Al", 0.5778, 0.8196, 0.8125], ["O", 0.8477, 0.0859, 0.6086], ["O", 0.8819, 0.3748, 0.4504], ["Al", 0.7478, 0.0246, 0.5747], ["Y", 0.6861, 0.7778, 0.699], ["O", 0.4989, 0.2181, 0.8283], ["Y", 0.8011, 0.2872, 0.6253], ["O", 0.3325, 0.6515, 0.8885], ["O", 0.4004, 0.7617, 0.5736], ["O", 0.4384, 0.5024, 0.4823], ["O", 0.9928, 0.6258, 0.955], ["Al", 0.6525, 0.1603, 0.9313], ["O", 0.1852, 0.9037, 0.8037], ["Y", 0.7651, 0.7087, 0.5531], ["O", 0.6052, 0.6402, 0.4547], ["O", 0.7973, 0.3696, 0.8321], ["O", 0.9014, 0.4043, 0.6659], ["O", 0.5945, 0.4145, 0.774], ["Y", 0.8841, 0.9967, 0.7026], ["O", 0.0344, 0.4376, 0.8234], ["Al", 0.6604, 0.5634, 0.642], ["O", 0.7826, 0.3745, 0.7382], ["Al", 0.0916, 0.3404, 0.8614], ["Y", 0.1403, 0.1016, 0.7933], ["Al", 0.7499, 0.4258, 0.7864], ["O", 0.0605, 0.9392, 0.7324], ["O", 0.3144, 0.7109, 0.646], ["O", 0.836, 0.7282, 0.7309], ["O", 0.7757, 0.0163, 0.7573], ["Y", 0.8994, 0.4047, 0.5236], ["Al", 0.1623, 0.5737, 0.7425], ["O", 0.0454, 0.0872, 0.6686], ["Al", 0.3431, 0.2096, 0.8484], ["Al", 0.4071, 0.0254, 0.912], ["Al", 0.5367, 0.0078, 0.5225], ["O", 0.0947, 0.6972, 0.7626], ["Al", 0.897, 0.5016, 0.8412], ["O", 0.9874, 0.2266, 0.8641], ["O", 0.6505, 0.1032, 0.541], ["O", 0.625, 0.9717, 0.8202], ["O", 0.2691, 0.2994, 0.4636], ["Y", 0.3026, 0.0699, 0.609], ["O", 0.4211, 0.835, 0.7994], ["O", 0.399, 0.539, 0.5626], ["O", 0.8734, 0.855, 0.9756], ["O", 0.1336, 0.4537, 0.8964], ["Al", 0.7519, 0.4326, 0.9118], ["O", 0.596, 0.8566, 0.7547], ["Al", 0.5997, 0.104, 0.8465], ["O", 0.002, 0.6287, 0.6515], ["Al", 0.6022, 0.4471, 0.7188], ["O", 0.7581, 0.6722, 0.6269], ["Al", 0.7287, 0.242, 0.7193], ["Al", 0.8372, 0.2472, 0.8625], ["O", 0.2292, 0.1034, 0.7301], ["O", 0.2076, 0.2707, 0.8335], ["O", 0.24, 0.955, 0.6571], ["O", 0.6653, 0.5285, 0.8851], ["O", 0.1455, 0.1428, 0.9783], ["Al", 0.9995, 0.1018, 0.6163], ["O", 0.4116, 0.1606, 0.6663], ["O", 0.455, 0.9284, 0.6369], ["O", 0.0733, 0.473, 0.4775], ["O", 0.6814, 0.5641, 0.6958], ["O", 0.8445, 0.9394, 0.5435], ["Al", 0.3939, 0.4201, 0.5264], ["O", 0.5677, 0.7587, 0.8664], ["O", 0.7667, 0.4343, 0.9639], ["O", 0.3894, 0.852, 0.4518], ["Al", 0.5317, 0.4751, 0.5881], ["O", 0.9068, 0.0007, 0.4597], ["O", 0.0809, 0.0048, 0.5859], ["Y", 0.0328, 0.2904, 0.6909], ["O", 0.7275, 0.0597, 0.9594], ["O", 0.3482, 0.0045, 0.9597], ["Y", 0.08, 0.6486, 0.5214], ["Al", 0.7851, 0.0038, 0.81], ["Al", 0.5243, 0.2742, 0.7783], ["O", 0.0526, 0.2447, 0.7603], ["O", 0.3712, 0.4005, 0.8976], ["O", 0.2324, 0.693, 0.4807], ["O", 0.2839, 0.8518, 0.7254], ["O", 0.3169, 0.0731, 0.8247], ["O", 0.0523, 0.2791, 0.5269], ["Al", 0.2903, 0.3641, 0.6355], ["O", 0.7766, 0.3063, 0.5583], ["Al", 0.6517, 0.2603, 0.5319], ["O", 0.888, 0.5941, 0.5234], ["Al", 0.0933, 0.3836, 0.7778], ["Al", 0.4378, 0.7564, 0.8967], ["O", 0.4416, 0.3654, 0.6229], ["O", 0.9025, 0.4506, 0.8952], ["Y", 0.8844, 0.7385, 0.7953], ["O", 0.5722, 0.8559, 0.5323], ["Al", 0.8871, 0.8929, 0.494], ["O", 0.8553, 0.6476, 0.8552], ["Al", 0.3155, 0.644, 0.597], ["O", 0.2348, 0.5032, 0.6231], ["O", 0.2342, 0.4502, 0.7696], ["O", 0.5255, 0.3502, 0.5444], ["Al", 0.323, 0.4179, 0.7251], ["Al", 0.3735, 0.1428, 0.7184], ["O", 0.615, 0.5958, 0.5554], ["O", 0.689, 0.7134, 0.8081], ["Al", 0.3967, 0.2933, 0.9315], ["O", 0.467, 0.7609, 0.7001], ["O", 0.7542, 0.1326, 0.8399], ["O", 0.5149, 0.0498, 0.4731], ["O", 0.2417, 0.3399, 0.6861], ["O", 0.352, 0.1709, 0.9008], ["O", 0.1674, 0.6694, 0.5784], ["O", 0.6635, 0.4305, 0.6164], ["Al", 0.3464, 0.844, 0.6694], ["O", 0.1163, 0.1291, 0.4437], ["O", 0.3747, 0.903, 0.88], ["Al", 0.2775, 0.5209, 0.9061], ["O", 0.8523, 0.5392, 0.7863], ["O", 0.3659, 0.3469, 0.9837], ["O", 0.6263, 0.1764, 0.7547], ["O", 0.6961, 0.2747, 0.4811], ["O", 0.0212, 0.8362, 0.5135], ["O", 0.6195, 0.1605, 0.6275], ["O", 0.9397, 0.7707, 0.5865], ["O", 0.6269, 0.623, 0.9819], ["O", 0.0376, 0.4665, 0.5758], ["O", 0.2483, 0.3851, 0.5365], ["Al", 0.496, 0.8793, 0.5839], ["Al", 0.0151, 0.4832, 0.9324], ["Al", 0.1096, 0.3224, 0.576], ["O", 0.2296, 0.2511, 0.604], ["Y", 0.4767, 0.6832, 0.5192], ["Al", 0.6943, 0.6577, 0.8593], ["O", 0.476, 0.7849, 0.9477], ["O", 0.4584, 0.4865, 0.7085], ["O", 0.4286, 0.0132, 0.562], ["O", 0.4581, 0.0198, 0.7364], ["Al", 0.1564, 0.8363, 0.757], ["O", 0.5311, 0.2348, 0.9561], ["Al", 0.995, 0.8958, 0.5629], ["O", 0.2358, 0.5385, 0.9583], ["O", 0.0472, 0.4672, 0.7332], ["O", 0.0063, 0.2553, 0.6124], ["Al", 0.1595, 0.3467, 0.4964]]}, "definitions": "The barrier for holes is the channel's valence edge less the insulator's, and that for electrons is the insulator's conduction edge less the channel's. By our own rule, the glass's valence edge passes over one filled level for every 20 anions, which in oxides usually puts it 0.2 to 0.7 eV under the highest, and with nitrogen can put it further. Its conduction edge passes over up to as many empty levels that are spread over fewer than ten atoms.", "run_times": ["r²SCAN and HSE06 on the channel's crystal in our DFT code (8 atoms): 44 s on 16 vCPUs (Intel Xeon).", "melt, quench and vibrations of the glass with PET-MAD, 6 runs (115 atoms): 1,023 to 2,769 s each on 4 vCPUs (AMD EPYC, Intel Xeon).", "r²SCAN relaxation of the glass in our DFT code, 6 runs (115 atoms): 111 to 410 s each on 16 vCPUs (AMD EPYC, Intel Xeon).", "levels of the glass in our DFT code, once with HSE06 and twice with dielectric-dependent PBE0, 6 runs (115 atoms): 162 to 197 s each on 16 vCPUs (AMD EPYC).", "melt and quench of the insulator on the channel with PET-MAD, 10 runs (254 atoms): 640 to 1,597 s each on 16 vCPUs (AMD EPYC, Intel Xeon).", "r²SCAN relaxation of the stack in our DFT code, 10 runs (254 atoms): 214 to 675 s each on 16 vCPUs (AMD EPYC)."]}